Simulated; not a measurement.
{"formula": "AgMo6Se6", "space_group": "C2/m", "property": "relaxed structure and formation energy", "method": {"name": "r²SCAN+rVV10", "program": "dft", "known_error": "On layered crystals in our tests, it missed measured formation enthalpies by 0.08 eV per atom and volumes by 1.9% on average. Its competing phases and elements may have used any of our builds. Put on one zero, their energies agreed within 0.13 meV per atom in nine of ten, but about one magnetic run in fifty ended in another state."}, "notes": ["A learned potential took the relaxation's first steps, and DFT finished it. No distortion of lower symmetry was looked for, except any that an order of spins or orbitals brings, so the crystal may be unstable against one.", "The hull is built from a list of measured and predicted phases of these elements, in the same method. Most of those were relaxed by a learned potential and then loosely by DFT, which in a few left the potential's cell as it was.", "In our tests the cohesive energies of 22 transition metals missed by 0.4 eV per atom on average, and a compound carries its elements' errors in proportion.", "The states at the Fermi level are averaged over about 0.1 eV.", "A label such as Mo1 counts that element's sites, in the structure's order.", "The formation energy is relative to fcc Ag, bcc Mo and trigonal Se.", "Our list of phases has no other structure of this formula, so none was compared."], "structure": {"cell": {"a": 16.422, "b": 4.457, "c": 8.58, "beta": 117.11}, "sites": [["Ag", "2a", 0, 0, 0], ["Mo", "4i", 0.1484, 0, 0.378], ["Mo", "4i", 0.2854, 0, 0.7001], ["Mo", "4i", 0.3194, 0, 0.4239], ["Se", "4i", 0.1174, 0, 0.6501], ["Se", "4i", 0.184, 0, 0.1046], ["Se", "4i", 0.455, 0, 0.7399]], "relaxed_in": "r²SCAN+rVV10", "before_relaxation": {"source": "a guess, made by putting other elements into another crystal's structure, and relaxing or resizing it with learned potentials", "space_group": "C2/m", "cell": {"a": 17.113, "b": 4.507, "c": 8.981, "beta": 120.15}, "sites": [["Ag", "2a", 0, 0, 0], ["Mo", "4i", 0.1482, 0, 0.3754], ["Mo", "4i", 0.291, 0, 0.696], ["Mo", "4i", 0.3144, 0, 0.4286], ["Se", "4i", 0.1271, 0, 0.6423], ["Se", "4i", 0.1785, 0, 0.1095], ["Se", "4i", 0.4558, 0, 0.7372]]}}, "values": {"formation_energy_eV_per_atom": -0.452, "energy_above_hull_meV_per_atom": 70, "cohesive_energy_eV_per_atom": 4.71, "band_gap_eV": 0.0, "states_at_fermi_level_per_eV_per_atom": 0.33, "unenhanced_sommerfeld_coefficient_mJ_per_K2_per_mol_of_atoms": 0.77, "density_g_per_cm3": 6.88, "volume_Å3_per_atom": 21.5, "magnetic_order": "none", "dimensions_of_bonding": 2, "is_polar": false, "nearest_neighbours_Å": {"Mo–Se": 2.59, "Ag–Se": 2.73}, "neighbours": {"Ag": "6 Se (2 at 2.73 and 4 at 3.00 Å) and 2 Mo at 3.04 Å [AgSe₆ octahedron, angles 84 to 96°]", "Mo1": "4 Se (1 at 2.61, 1 at 2.66 and 2 at 2.70 Å), 6 Mo (2 at 2.65, 2 at 2.69 and 2 at 2.71 Å) and 1 Ag at 3.04 Å", "Mo2 and Mo3": "4 Se at 2.59 to 2.69 Å and 6 Mo at 2.65 to 2.72 Å", "Se1": "4 Mo (1 at 2.59, 1 at 2.61 and 2 at 2.65 Å)", "Se2": "4 Mo (1 at 2.63, 1 at 2.66 and 2 at 2.69 Å) and 1 Ag at 2.73 Å", "Se3": "4 Mo (1 at 2.61, 1 at 2.65 and 2 at 2.70 Å) and 2 Ag at 3.00 Å"}, "lowest_mixture_of_other_formulas": [{"formula": "MoSe2", "space_group": "R3m", "share_of_atoms": 0.692, "formation_energy_eV_per_atom": -0.754, "structure_is_from": "the Materials Project"}, {"formula": "Mo", "share_of_atoms": 0.231}, {"formula": "Ag", "share_of_atoms": 0.077}], "energy_above_that_mixture_meV_per_atom": 70}, "notes_on_the_results": {"notes": ["Through its 6 Se, Ag shares faces with 2 Mo, edges with 2 Ag and 4 Mo, and corners with 10 Mo. Through its 4 Se, Mo1 shares a face with 1 Ag, edges with 4 Mo, and corners with 2 Ag and 4 Mo (Mo–Se–Mo 60 to 111°). Through its 4 Se, Mo2 shares edges with 2 Ag and 4 Mo, and corners with 4 Mo (Mo–Se–Mo 61 to 112°). Through its 4 Se, Mo3 shares edges with 4 Mo, and corners with 3 Ag and 4 Mo (Mo–Se–Mo 60 to 114°).", "The strongest bonds, judged by their lengths, form layers, and the shortest contact between those is Se–Se at 3.53 Å.", "No lower state came from starting with parallel spins."]}, "run_times": {"relaxation_and_ground_state": ["The learned potential PET-MAD, first guess at the structure, which DFT may not use (13 atoms): 19 s on 4 vCPUs (Intel Xeon).", "r²SCAN+rVV10 single point (13 atoms, 36 k-points, spin-polarised): 15 s on 4 vCPUs (AMD EPYC).", "r²SCAN+rVV10 single point, 3 runs (13 atoms, 120 k-points, light settings): from 4 s to 9 s (spin-polarised) on 16 vCPUs (AMD EPYC), summing to 20 s.", "r²SCAN+rVV10 relaxation, 2 runs (13 atoms): 15 s (384 k-points, 3 steps) and 24 s (135 k-points, 7 steps) on 16 vCPUs (AMD EPYC).", "r²SCAN+rVV10 single point with band energies (13 atoms, 200 k-points, bands at 239 k-points): 24 s on 16 vCPUs (AMD EPYC).", "Together these used 24 vCPU-minutes."]}}